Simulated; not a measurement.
{"film": "amorphous In–Ga–Zn oxide (In:Ga:Zn = 2:1:2)", "defect": "one added H", "method": "Plane-wave PAW DFT in VASP 6.6.1, with the potentials In_d, Ga_d_GW, Zn, O and H, at 450 eV, in a periodic amorphous cell of about 72 metal atoms, made self-consistent at the one k-point (¼, ¼, ¼). Each run begins with a rough one in PBEsol, which in a charged cell gives a BRMIX warning, as it starts from neutral atoms. Every run is a single point at a structure that r²SCAN relaxed in our DFT code, in a cell that a learned potential had quenched. A defect's structure is a minimum from a search about one site. It needn't be the lowest there, nor its charge the stable one. The cell has one defect for about 100 O, and a uniform background cancels any charge. Its O are matched to the perfect film's by the least movement, which also names any vacant site, and a distance from the defect is from the nearest of that site and its H. r²SCAN and LAK are meta-GGAs, and HSE06 is a screened hybrid. A quadrupole coupling, as NMR sees it, is C_Q = eQV_zz/h, where V_zz is the largest principal value in size of the electric field gradient at the nucleus, with the atoms at rest and no spin. η is that tensor's asymmetry, from 0 to 1, and near 1 the sign of C_Q means little. Q is 2.85783 for ²H, −25.58 for ¹⁷O, 772 for ¹¹⁵In, 107 for ⁷¹Ga and 122 for ⁶⁷Zn, in mb (Pyykkö, Mol. Phys. 116, 1328, 2018), the last good to 8%. The cores are frozen, so their polarisation is left out. The atoms described are any H, any hydroxyl's O, the nearest metal to any H on metal and, where electrons are trapped, the nearby metal or pair of metals whose spheres gain most s electrons in r²SCAN. Beside an H, those must also match the metals that hold the electrons in our DFT code. If that leaves no O or no metal, the most changed one is added, which is that within 4 Å whose 1s level the defect moves most, up or down. In, Ga and Zn count as bonded to O within 2.65, 2.35 and 2.5 Å, and to H within 2.45, 2.2 and 2.25, and H to O within 1.3.", "film's_making": "The film is modelled by 7 cubic, periodic and stoichiometric cells of 161 atoms, with no surface and no hydrogen of their own. A learned potential cooled each from a melt, at 10 K/ps from 1,900 to 700 K, at no pressure. 1 more of this film's cells was dropped for beginning to crystallise. r²SCAN relaxed the cells to zero pressure, though a cube keeps a shear stress of about 1 GPa, and aged them: it put a vacancy (neutral, and +2) or a proton at each O, or a hydride beside each metal atom, relaxed, undid that and relaxed again, and kept any form that was over 0.04 eV lower with no O–O or metal–metal bond. A wider search can still find lower ones. A sputtered or ALD film isn't made so, and its structure may differ.", "known_errors": "Against PySCF's r²SCAN with all electrons in 11 small molecules, the gradients at In, Ga and Zn were on average 10 to 12% too small with the usual potentials, and 2 to 4% with semicore ones, which free the next s and p shells. With either they were about 4% too small at O, and 3% too large at H. In four cells of amorphous InGaZnO₄, semicore potentials raised In's by 10%, Ga's by 9% and Zn's by 4%. No value here is corrected for that. In five defects' cells with the usual potentials, a cutoff of 600 eV or four k-points moved an element's in r²SCAN by under 1% on average. No larger cell was tried, and no second code has repeated a film.", "lab_check": "Against seven measured couplings of Zn, Ga and O in crystalline oxides and hydroxides, r²SCAN's median miss was 20%, which misses our bar of 15%, LAK's 20% and HSE06's 18%. r²SCAN's were 20 to 26% too small at three Ga, 43% at the one Zn, and up to 17% too large at three O. With semicore potentials, which we tried afterwards, its median miss was 18%. We found none at In or H, or in a film.", "series": "Quadrupole couplings: added H atoms in amorphous In–Ga–Zn oxide (In:Ga:Zn = 2:1:2)", "cell": {"name": "cell 7, site 159", "atoms_with_no_defect": "In28 Ga14 Zn28 O91", "side_Å": 12.69, "film's_density_g/cm³": 6.03}, "charge": "−1", "hydrogen_is": "a hydroxyl", "atoms_within_4_Å_of_the_defect_or_described_below,_by_their_numbers_in_this_cell,_xyz_in_Å": "H 161: 0.00 0.00 0.00; O 138: -0.94 0.19 0.09; In 27: -1.20 1.25 2.01; Zn 59: -1.63 1.80 -1.13; Zn 42: -2.09 -1.26 -1.12; O 126: 2.09 -0.28 -1.67; O 76: 0.16 2.46 -1.25; O 152: -1.35 -2.57 0.06; Ga 33: 1.48 1.51 -2.05; O 78: 0.66 2.18 1.91; Zn 69: 2.76 -1.22 0.17; O 159: 2.35 -0.53 1.89; O 131: 2.61 2.09 -0.22; O 105: -1.10 -1.24 -2.92; O 98: -0.25 -0.20 3.36; O 81: -2.51 2.43 0.56; O 128: -3.38 0.33 -1.06; In 0: 0.96 -1.28 -3.19; Ga 34: 1.20 -1.35 3.10; In 11: 1.05 3.55 0.28; In 14: 2.80 1.65 1.80; In 9: -1.51 -2.69 2.10; O 146: 0.55 0.88 -3.66; Zn 45: -0.28 -3.84 -0.77; O 109: 0.65 -3.01 2.48; O 153: -3.19 0.51 2.29", "about_this_form": ["Its H is bonded as at charge +1, and metals nearby trap the two further electrons. Except in Ga-rich films with no In, such forms nearly always lie over their site's form at +1 in HSE06, even with the Fermi level at the conduction edge.", "The film doesn't go back once this defect is undone, so its changes include a lasting rearrangement."], "nuclei": [{"nucleus": "²H of atom 161", "is": "a hydroxyl's H", "neighbours_(and_how_many_O_each_metal_has)": "nearest O at 0.965 and 2.69 Å; its O has Zn at 2.13 Å (5 O), In at 2.21 Å (6 O), Zn at 2.21 Å (5 O)", "C_Q_MHz": {"r²SCAN": 0.31, "LAK": 0.311, "HSE06": 0.312}, "η": {"r²SCAN": 0.04, "LAK": 0.04, "HSE06": 0.04}}, {"nucleus": "¹⁷O of atom 138", "is": "a hydroxyl's O", "neighbours_(and_how_many_O_each_metal_has)": "Zn at 2.13 Å (5 O), In at 2.21 Å (6 O), Zn at 2.21 Å (5 O); H at 0.965 Å", "from_the_defect_Å": 0.96, "in_the_perfect_film": "Zn at 1.91 Å (4 O), In at 1.99 Å (4 O), In at 2.15 Å (6 O)", "moved_from_there_Å": 4.14, "in_the_perfect_film_in_r²SCAN": {"C_Q_MHz": -5.2, "η": 0.85}, "C_Q_MHz": {"r²SCAN": -7.16, "LAK": -7.47, "HSE06": -7.17}, "η": {"r²SCAN": 0.65, "LAK": 0.59, "HSE06": 0.68}}, {"nucleus": "¹¹⁵In of atom 9", "is": "a metal with a share of the trapped electrons", "neighbours": "O at 2.05, 2.21 and 2.22 Å; nearest metal Zn at 2.71 Å", "from_the_defect_Å": 3.73, "in_the_perfect_film": "O at 1.99, 2.01, 2.10 and 2.10 Å; nearest metal Zn at 3.15 Å", "moved_from_there_Å": 0.33, "s_electrons_gained_in_r²SCAN": 0.15, "in_the_perfect_film_in_r²SCAN": {"C_Q_MHz": -296, "η": 0.55}, "C_Q_MHz": {"r²SCAN": -419, "LAK": -428, "HSE06": -449}, "η": {"r²SCAN": 0.39, "LAK": 0.39, "HSE06": 0.39}}], "other_atoms_within_4_Å": {"columns": "the atom (and its neighbours), its distance from the defect in Å, C_Q in MHz in the perfect film in r²SCAN, the same here in r²SCAN, LAK and HSE06, and η here in r²SCAN", "rows": ["In 27 (6 O, was 5 O) 2.65 -304 -198 -198 -208 0.63", "Zn 59 (5 O, was 4 O) 2.68 29.7 27.3 27.9 27.5 0.12", "Zn 42 (5 O, was 4 O) 2.69 18.8 -18.2 -18.5 -19.0 0.54", "O 126 (In2GaZn) 2.69 2.82 2.43 2.22 2.57 0.23", "O 76 (InGaZn) 2.77 5.30 4.87 4.51 5.07 0.57", "O 152 (InZn2) 2.90 5.00 5.74 5.30 5.92 0.44", "Ga 33 (5 O) 2.95 -14.5 -16.1 -16.1 -16.7 0.61", "O 78 (In3Zn) 2.97 4.80 4.32 3.99 4.59 0.34", "Zn 69 (4 O) 3.02 20.8 21.0 21.3 21.6 0.50", "O 159 (In2GaZn) 3.07 3.42 -3.35 -3.15 -3.48 0.94", "O 131 (In2GaZn) 3.35 -3.37 -3.09 -2.89 -3.25 0.23", "O 105 (In2Zn2, was In2Zn) 3.36 4.27 2.90 2.69 3.10 0.13", "O 98 (InGaZn2) 3.38 -4.03 -3.73 -3.60 -3.89 0.38", "O 81 (InGaZn2) 3.54 2.22 -2.71 -2.57 -2.76 0.45", "O 128 (InGaZn2) 3.56 -1.76 -3.12 -2.90 -3.30 0.90", "In 0 (5 O) 3.57 127 101 101 107 0.67", "Ga 34 (4 O) 3.59 9.0 9.6 9.7 10.1 0.49", "In 11 (6 O) 3.71 86 157 156 166 0.57", "In 14 (6 O) 3.72 -333 -276 -274 -292 0.95", "O 146 (In2GaZn) 3.81 -2.19 -2.20 -2.10 -2.33 0.38", "Zn 45 (4 O) 3.93 -19.3 -25.9 -26.1 -27.4 0.54", "O 109 (In2Ga) 3.95 4.59 3.86 3.59 4.05 0.78", "O 153 (In3Ga) 3.96 3.76 3.15 2.93 3.31 0.62"]}, "run_times": ["r²SCAN ground state, with core levels and field gradients, in VASP, 2 runs (161 to 162 atoms): 599 to 686 s each on 16 vCPUs (AMD EPYC, Intel Xeon).", "LAK ground state, with core levels and field gradients, in VASP (162 atoms): 611 s on 16 vCPUs (AMD EPYC).", "HSE06 ground state, with core levels and field gradients, in VASP (162 atoms): 3,073 s on 16 vCPUs (AMD EPYC)."]}